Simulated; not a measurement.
{"formula": "Co4Cu", "space_group": "I4/m", "property": "magnetic ground state among collinear orders", "method": {"name": "r²SCAN", "program": "dft", "known_error": "On metals of V to Ni other than oxides and halides in our tests, it told rightly whether a magnet has a net moment or is an antiferromagnet in 82 of 96, made strong magnets' net moments 14% too large on average, and gave moments to 13 of 22 that have no magnetic order. Its competing phases and elements may have used any of our builds. Put on one zero, their energies agreed within 0.13 meV per atom in nine of ten, but about one magnetic run in fifty ended in another state."}, "notes": ["The moments are spins alone, and a site's is that within a sphere whose radius is about 0.4 of its atom's shortest bond.", "Moments that are too large can reverse the polarisation's sign, as they do in iron.", "r²SCAN puts the magnetic metals Cr, Fe and Co too low in energy beside many of their compounds, so one that has been made can seem unstable, most of all where that element is among its competing phases.", "In our tests r²SCAN made most magnetic metals' net moments too large, a few by over half. A weak moment can be several times too large, and even a large one may not be real."], "caution": "Some of these results are doubtful; see the notes after them.", "structure": {"cell": {"a": 5.535, "c": 3.562}, "sites": [["Co", "8h", 0.1999, 0.4057, 0], ["Cu", "2a", 0, 0, 0]], "relaxed_in": "r²SCAN", "starting_structure": "a calculated one from the Alexandria database"}, "values": {"magnetic_order": "ferromagnetic", "kind_of_order_is_decided_in_this_method": true, "net_moment_μB_per_formula_unit": 7.4, "magnetisation_T": 1.58, "site_moments_μB": {"Co": 1.95, "Cu": 0.08}, "spin_polarisation_at_fermi_level_percent": -68, "list_of_orders": [{"order": "parallel spins", "energy_meV_per_magnetic_atom": 0}, {"order": "spins opposed in none of the Co–Co pairs at 2.45 Å, none at 2.46 Å and half at 2.48 Å", "energy_meV_per_magnetic_atom": 191}, {"order": "spins opposed in all of the Co–Co pairs at 2.45 Å, none at 2.46 Å and half at 2.48 Å", "energy_meV_per_magnetic_atom": 211}, {"order": "spins opposed in half of the Co–Co pairs at 2.45 Å, none at 2.46 Å and half at 2.48 Å", "energy_meV_per_magnetic_atom": 217}]}, "ground_state": {"method": "r²SCAN", "program": "dft", "energy_above_hull_meV_per_atom": 90}, "notes_on_the_results": {"notes": ["By their coarse meshes of k-points, the list's energies can be several meV off.", "The polarisation is averaged over about 0.1 eV, and is negative since it favours the minority spin.", "This is the lowest state found from 11 collinear starts. The list's distances and energies, per Co, are from rougher runs with fewer k-points, on the structure relaxed from parallel spins. With the two compared states relaxed and with the full k-points, the best other state of short period (spins opposed in all of the pairs at 2.45 Å, none at 2.46 Å and half at 2.48 Å) lies 179 meV per Co higher. An order that turns over less often, as with two layers up and two down, or unevenly, as with one spin in four, lies closer to parallel spins, at +170 meV per Co with the full k-points, but isn't counted as the best other state. The list leaves out further states, from +246 up."]}}